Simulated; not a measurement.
{"formula": "KAl2(PO4)2(OH)·4H2O", "space_group": "Pba2", "property": "surface energy and band edges", "of": {"face": "(1 1 0)", "terminations": ["half a plane of K2O2, with H at 0.44 Å beneath it as cut", "half a plane of K2O2, with H at 0.44 Å beneath it as cut"]}, "method": {"name": "r²SCAN+rVV10 on a slab", "program": "dft"}, "notes": ["The cut leaves half of one plane on each side, and a face that ends in a whole plane can have very different values.", "The cut breaks 13.6 K–O (2.76 to 3.38 Å) and 2.7 Al–O (1.82 Å) bonds per nm², besides 5.4 H···O (1.68 to 1.75 Å) hydrogen bonds, for the two new faces together.", "The slab's two sides end in the same planes, but their atoms may lie differently, so its energy and stress are their means, and any pair of numbers has one for each.", "The slab is bare and stoichiometric. A learned potential (PET-OMat) chose its cut.", "The remaining notes are on the crystal's structure and ground state.", "The gap in r²SCAN+rVV10 is typically 20 to 30% too narrow, by our tests."], "caution": "Some of these results are doubtful; see the notes after them.", "structure": {"cell": {"a": 9.239, "b": 9.784, "c": 5.455}, "sites": [["K", "2a", 0, 0, -0.0121], ["Al", "4c", 0.143, 0.3916, 0.0412], ["H", "2b", 0, 0.5, 0.3631], ["H", "4c", 0.0153, 0.7354, 0.3512], ["H", "4c", 0.1501, 0.2217, 0.3891], ["H", "4c", 0.2091, 0.8759, 0.4342], ["H", "4c", 0.2381, 0.5325, 0.4114], ["P", "4c", 0.1466, 0.6744, 0.7867], ["O", "2b", 0, 0.5, 0.1868], ["O", "4c", 0.0195, 0.3294, 0.8025], ["O", "4c", 0.0753, 0.2425, 0.2644], ["O", "4c", 0.1854, 0.7045, 0.5169], ["O", "4c", 0.2141, 0.5361, 0.8564], ["O", "4c", 0.202, 0.7867, 0.9573], ["O", "4c", 0.2288, 0.9519, 0.3199]], "relaxed_in": "r²SCAN+rVV10", "starting_structure": "a calculated one from the Materials Project", "slab": {"atoms": 162, "thickness_A": 20.2, "surface_cell": {"a": 5.45, "b": 13.46, "gamma": 90.0}}}, "values": {"mean_surface_energy_J_per_m2": null, "ionisation_energy_eV": null, "electron_affinity_eV": null}, "ground_state": {"method": "r²SCAN+rVV10", "program": "dft", "energy_above_hull_meV_per_atom": 0, "magnetic_order": "none"}, "notes_on_the_results": {"notes": ["As cut, the slab has an electric field inside, from a polar cut or from charge that passes between its sides, and it wasn't relaxed. Another termination of this face needn't have one. Such a field tilts a slab's levels, and makes its energy depend on its thickness. So its figures are unreliable, and none is given as a value."], "on_the_method": {"known_error": "None applies, since it gives no value."}}, "run_times": {"this_property": ["The learned potential PET-OMat, first guess at the structure, which DFT may not use (54 atoms): 15 s on 4 vCPUs (AMD EPYC).", "The learned potential PET-OMat, screening and relaxations of candidate slabs, 6 runs: from 12 s (at most 128 atoms) to 28 min (at most 200 atoms, 7 faces) on 16 vCPUs (AMD EPYC), summing to 68 min.", "r²SCAN+rVV10 relaxation in a fixed cell, 5 runs (cell with vacuum): from 72 s (108 atoms, 6 k-points, 17 steps) to 3.2 min (108 atoms, 6 k-points, 14 steps) on 16 vCPUs, summing to 9.4 min.", "r²SCAN+rVV10 single point, 17 runs: from 6 s (54 atoms, 32 k-points) to 17 min (270 atoms, 30 k-points, cell with vacuum) on 16 vCPUs, summing to 39 min.", "r²SCAN+rVV10 single point with band energies, 3 runs: from 13 s (54 atoms, 16 k-points, bands at 1 k-point) to 3.2 min (162 atoms, 12 k-points, bands at 22 k-points, cell with vacuum) on 16 vCPUs (Intel Xeon), summing to 6.6 min.", "r²SCAN+rVV10 single point with band energies (54 atoms, 12 k-points, bands at 1 k-point): 37 s on 4 vCPUs (Intel Xeon).", "HSE06 single point, 3 runs: from 27 s (54 atoms, 12 k-points) to 4.0 min (108 atoms, 6 k-points, cell with vacuum) on 16 vCPUs, summing to 5.5 min.", "Together these used 34 vCPU-hours.", "These runs were for 4 cuts of its faces together."]}}